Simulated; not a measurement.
{"formula": "Ca5Al2Sb6", "space_group": "Pbam", "property": "lattice thermal conductivity", "of": {"temperature_K": 300}, "method": {"name": "the phonons' Boltzmann equation with three-phonon, four-phonon and isotope scattering, and wave-like tunnelling between branches, on forces from r²SCAN+rVV10", "program": "The DFT code, phono3py 4.13 and FourPhonon 1.3, with our own scripts for the force constants", "known_error": "In our test of r²SCAN near 300 K on 44 crystals that are bonded in three dimensions, it lay typically 13% above single crystals' measured values and 50% above polycrystals', and one in ten was off by a factor of 2."}, "notes": ["The crystal is taken as perfectly ordered, and any mixing of its elements on one kind of site, as in a solid solution, would usually lower the conductivity, and greatly if their masses differ widely.", "The conductivity is a mean over directions, for the perfect lattice as it is at 0 K, whether or not that survives to this temperature.", "The force constants were fitted to the forces in 54 randomly displaced supercells, with Born charges found by perturbation theory with r²SCAN.", "The strongest bonds set the cubic forces' share, which says little of a loosely held atom.", "The carriers' medians are weighted by the heat that each mode carries, and that of the free path needn't be the product of the other two. These medians follow whichever modes still carry the heat, so more scattering can raise them.", "Branches are counted from the lowest at each wavevector.", "The phonons' mesh has 195 wavevectors, and a listed mode's share of the heat is that of all its equivalent wavevectors together. The modes nearest Γ also stand for the longer waves that the mesh misses, so their shares, and those of the lowest frequencies, depend on the mesh.", "Tunnelling between branches is in the conductivity, and is left out of the shares of the heat and of the medians.", "An element's sites are numbered in the order in which the structure lists them.", "Wavevectors q are in the reciprocal axes of the conventional cell.", "The values leave out spin–orbit coupling."], "caution": "The crystal's structure or ground state is in some doubt; see the notes after the results.", "structure": {"cell": {"a": 12.033, "b": 14.018, "c": 4.456}, "sites": [["Ca", "2a", 0, 0, 0], ["Ca", "4g", 0.0922, 0.2477, 0], ["Ca", "4g", 0.1742, 0.513, 0], ["Al", "4h", 0.169, 0.7117, 0.5], ["Sb", "4g", 0.1612, 0.8212, 0], ["Sb", "4h", 0.0241, 0.4002, 0.5], ["Sb", "4h", 0.1562, 0.0939, 0.5]], "relaxed_in": "r²SCAN+rVV10", "starting_structure": "a calculated one from the Materials Project"}, "values": {"conductivity_W_per_m_K": 1.9, "conductivity_by_axis_W_per_m_K": {"a": 1.5, "b": 1.5, "c": 2.8}, "isotopically_pure_conductivity_W_per_m_K": 2.0, "conductivity_in_100_nm_grains_W_per_m_K": 1.4, "conductivity_by_axis_within_one_100_nm_grain_W_per_m_K": {"a": 1.1, "b": 1.1, "c": 2.1}, "frequency_below_which_heat_is_carried_in_100_nm_grains_cm-1": {"50%": 52, "90%": 103}, "percent_of_heat_by_the_lowest_three_branches_in_100_nm_grains": 43, "lattice_thermal_diffusivity_mm2_per_s": 1.4, "isochoric_heat_capacity_MJ_per_m3_K": 1.36, "heat_carriers": {"median_free_path_nm": 24, "median_speed_km_per_s": 2.1, "median_lifetime_ps": 11, "percent_of_heat_capacity_that_carries_half_the_heat": 0.98}, "frequency_below_which_heat_is_carried_cm-1": {"50%": 40, "90%": 92}, "percent_of_heat_by_frequency_cm-1": {"0 to 40": 50, "40 to 60": 19, "60 to 80": 15, "80 to 100": 8, "100 to 120": 2, "120 to 140": 1, "over 140": 4}, "percent_of_heat_by_branch": {"1": 16, "2": 17, "3": 23, "4": 5, "5": 4, "6": 2, "7 to 78": 33}, "modes_that_carry_the_most_heat": [{"branch": 3, "at": "q = (0, 0, 1/13)", "equivalent_wavevectors": 2, "frequency_cm-1": 26, "speed_km_per_s": 4.4, "lifetime_ps": 76, "percent_of_heat": 7.4}, {"branch": 3, "at": "q = (1/5, 0, 0)", "equivalent_wavevectors": 2, "frequency_cm-1": 24, "speed_km_per_s": 4.2, "lifetime_ps": 56, "percent_of_heat": 4.7}, {"branch": 3, "at": "q = (0, 1/3, 0)", "equivalent_wavevectors": 2, "frequency_cm-1": 32, "speed_km_per_s": 3.7, "lifetime_ps": 35, "percent_of_heat": 3.7}, {"branch": 2, "at": "q = (1/5, 0, 1/13)", "equivalent_wavevectors": 4, "frequency_cm-1": 21, "speed_km_per_s": 2.5, "lifetime_ps": 48, "percent_of_heat": 2.7}, {"branch": 1, "at": "q = (0, 1/3, 1/13)", "equivalent_wavevectors": 4, "frequency_cm-1": 23, "speed_km_per_s": 2.3, "lifetime_ps": 43, "percent_of_heat": 2.5}, {"branch": 1, "at": "q = (1/5, 1/3, 1/13)", "equivalent_wavevectors": 8, "frequency_cm-1": 26, "speed_km_per_s": 2.2, "lifetime_ps": 23, "percent_of_heat": 2.2}, {"branch": 2, "at": "q = (1/5, 1/3, 0)", "equivalent_wavevectors": 4, "frequency_cm-1": 25, "speed_km_per_s": 2.5, "lifetime_ps": 30, "percent_of_heat": 2.1}, {"branch": 3, "at": "q = (1/5, 0, 1/13)", "equivalent_wavevectors": 4, "frequency_cm-1": 33, "speed_km_per_s": 3.9, "lifetime_ps": 15, "percent_of_heat": 2.1}], "heat_capacity_weighted_anharmonic_linewidth_percent_of_frequency": 1.6, "cubic_forces_at_classical_thermal_displacements_percent_of_harmonic": 20, "four_phonon_percent_of_heat_carrying_phonons_scattering": 7, "tunnelling_percent_of_conductivity": 8}, "measured": ["The measured thermal conductivity of the lattice is 1.5 W/(m K), at 305 K (quoted on the web site rsc.org).", "Defects scatter too, so a real sample's value tends to lie below a perfect crystal's."], "ground_state": {"method": "r²SCAN+rVV10", "program": "dft", "energy_above_hull_meV_per_atom": 0, "magnetic_order": "none"}, "notes_on_the_results": {"notes": ["The conductivity would be 8% higher without four-phonon scattering, and 1% lower in the relaxation-time approximation.", "Our own correction for the longest sound waves, which phono3py's mesh samples poorly, gives 13% of the conductivity.", "The grains' walls are taken to scatter every phonon. The conductivity in grains includes 0.15 W/(m K) of tunnelling, which was calculated again with the walls' scattering added to the modes' widths. The values by axis within one grain include tunnelling.", "Tunnelling isn't calculated again for the mean values without four-phonon scattering and with one isotope of each element, but is held at 0.15 W/(m K).", "By the fitted force constants, the lowest optical mode at Γ is 41 cm⁻¹, moving the atoms mostly along c, with 81% of its kinetic energy on Sb (54% on Sb2 and 15% on Sb3) and 17% on Ca (11% on Ca2); and the lowest mode of the waves that double the cell, at q = (0, 1/2, 0), is 28 cm⁻¹, moving the atoms mostly along c, with 76% of its kinetic energy on Sb (29% on Sb2 and 24% on Sb1) and 19% on Ca. Under 40 cm⁻¹ the fit can be off by tens of cm⁻¹, and can hide a weak instability. A mode can be low because its atoms are heavy, so these shares needn't show which atom is held most loosely.", "A separate calculation of its harmonic spectrum, by frozen waves, found no imaginary mode at its own wavevectors.", "The remaining notes are on the crystal's structure and ground state.", "The ground state's band edges weren't searched for again with spin–orbit coupling, so its gap with that may be too wide.", "In r²SCAN+rVV10, a gap as narrow as this crystal's is often half the real one, or less."]}, "run_times": {"this_property": ["Drawing of randomly displaced supercells: 2 s on 4 vCPUs (AMD EPYC).", "r²SCAN+rVV10 single point, 58 runs: from 32 s (78 atoms, 2×2×2 k-mesh) to 2.1 min (130 atoms, 2×2×2 k-mesh) on 16 vCPUs (AMD EPYC), summing to 74 min.", "r²SCAN DFPT permittivity and Born charges with their ground state (26 atoms, 81 k-points, 216-point k-mesh for the density and further k-points of its own for the field's response): 3.6 min on 16 vCPUs (AMD EPYC).", "phono3py and FourPhonon, phonon Boltzmann transport with three-phonon scattering and randomly sampled four-phonon processes, after a fit of force constants to given forces (26 atoms, 195 three-phonon q-points): 5.1 min on 16 vCPUs (AMD EPYC).", "Together these used 22 vCPU-hours."]}}